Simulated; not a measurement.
{"formula": "Mg2Zn17", "space_group": "R-3m", "property": "optical response and colour of a metal", "method": {"name": "r²SCAN", "program": "dft", "known_error": "In our tests on 21 metals, its reflectance near 633 nm missed the measured one by 4 percentage points in the median, but by 19 to 28 in copper, TiN and AuAl₂, and in an earlier test by 38 in VN."}, "notes": ["The spectrum is that of independent particles, without local fields or spin–orbit coupling. The free electrons' damping isn't calculated, but taken as 0.1 eV. The transitions between bands are smeared by 0.1 eV, and their lifetimes, which would smooth peaks and dips, are left out.", "A reflectance is a flat surface's at normal incidence, and the colour is that of its mirror reflection in daylight. They and ε are means over polarisations. The film is free-standing and has that mean ε, and the sunlight is AM1.5G. The sphere is far smaller than the wavelength, and a value for a range is a mean over photon energy.", "The lowest plasmon is taken as the first energy at which ε₁ rises through zero with an ε₂ under 2, or under 5 if that zero is sharp. The strongest peak of energy loss can lie far higher. Over 8 eV ε₁ often grazes zero, so the plasmon can be many eV wide, and another zero could have counted. Its energy hasn't been tested against measurement."], "structure": {"cell": {"a": 8.815, "c": 12.9}, "sites": [["Mg", "6c", 0, 0, 0.344], ["Zn", "6c", 0, 0, 0.1025], ["Zn", "9d", 0.5, 0, 0.5], ["Zn", "18f", 0.3053, 0, 0], ["Zn", "18h", 0.163, 0.837, 0.4868]], "relaxed_in": "r²SCAN", "starting_structure": "a calculated one from the Alexandria database"}, "values": {"unscreened_plasma_energy_of_free_electrons_eV": 6.19, "least_unscreened_plasma_energy_over_polarisations_eV": 6.0, "polarisation_of_plasmon_and_onset": "none, as they are those of the mean ε", "lowest_plasmon_eV": 12.04, "interband_onset_eV": null, "reflectance_percent": {"450 nm": 80, "550 nm": 79, "633 nm": 78, "650 nm": 78}, "permittivity_at_633_nm": {"ε1": -29, "ε2": 34}, "interband_ε2": {"0.5 eV": 189, "0.75 eV": 99, "1 eV": 62, "1.25 eV": 45, "1.5 eV": 46, "2 eV": 33, "3 eV": 11, "5 eV": 2.0}, "plasmonic_quality_−ε1/ε2_at_633_nm": 0.83, "colour_CIELAB": {"L*": 91, "a*": 0, "b*": -1, "C*": 1}, "sunlight_absorbed_by_an_opaque_piece_percent": 20, "daylight_through_a_10_nm_film_percent": 10, "width_of_hyperbolic_range_eV": 0.0, "absorption_of_a_small_sphere_in_water_um2_per_um3": {"400 to 700 nm": 6.3, "700 to 1350 nm": 2.1}, "mean_interband_ε2_from_800_to_2500_nm": 77}, "ground_state": {"method": "r²SCAN", "program": "dft", "energy_above_hull_meV_per_atom": 39, "magnetic_order": "none"}, "notes_on_the_results": {"notes": ["The free electrons' plasma energy is 6.19 eV (6.3 across c and 6.0 along c). With the transitions between bands, the lowest plasmon lies at 12.04 eV, where the mean ε₁ rises through zero and ε₂, with the free electrons' part, is 0.69.", "The mean ε₂ of the transitions between bands is already over 1 at 0.3 eV, the lowest energy that is looked at, so no onset is given. A clear window, in which it stays under 1 just above the plasmon, is looked for only where the plasmon lies under 5 eV.", "At 633 nm, depending on the polarisation, it reflects 79% across c and 77% along c, a contrast of 2 points.", "The absorption of a small sphere of it in water has no strong, clear peak between 0.5 and 5 eV, but rises to 75 μm² per μm³ by 5 eV. The sphere's plasmon needs ε₁ near −3.5 and a small ε₂."]}, "run_times": {"this_property": ["r²SCAN single point with independent-particle optics (19 atoms, 200 k-points, 88 empty bands, k·p interpolation between the k-points): 22 min on 4 vCPUs (AMD EPYC 9R05)."]}}